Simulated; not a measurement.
{"formula": "MgHgSe2", "space_group": "P3m1", "property": "pair of antisites", "of": {"defect": "Hg and Mg on each other's sites", "charge": 0}, "method": {"name": "r²SCAN+rVV10 supercell, relaxed in a fixed cell", "program": "dft", "known_error": "It wasn't checked against measurement; in our tests larger cells changed it by up to 0.52 eV, and may change it by more where the two atoms aren't neighbours or leave their sites."}, "notes": ["Two nearby atoms of unlike elements, from among Hg and Mg, were exchanged in a supercell of 72 atoms that repeats every 12.8 Å, and all atoms were relaxed in the fixed cell.", "Only the neutral defect was calculated, though in a crystal with a gap a charged one may cost less.", "The values leave out spin–orbit coupling.", "The remaining notes are on the crystal's structure and ground state.", "Without spin–orbit coupling, a narrow gap in r²SCAN+rVV10 of a compound of Sb, Te, Hg or Tl can be too wide as well as too narrow."], "caution": "Some of these results are doubtful; see the notes after them.", "structure": {"cell": {"a": 4.279, "c": 6.94}, "sites": [["Mg", "1a", 0, 0, 0], ["Hg", "1b", "1/3", "2/3", 0.4892], ["Se", "1a", 0, 0, 0.6283], ["Se", "1b", "1/3", "2/3", 0.106]], "relaxed_in": "r²SCAN+rVV10", "starting_structure": "a calculated one from the Open Quantum Materials Database"}, "values": {"energy_to_exchange_two_nearby_atoms_eV": -0.02}, "ground_state": {"method": "r²SCAN+rVV10", "program": "dft", "energy_above_hull_meV_per_atom": 38, "magnetic_order": "none"}, "notes_on_the_results": {"notes": ["The cheapest pair is Hg–Mg (4.20 Å), whose exchange takes −0.02 eV. Since that is below zero, the crystal is lower with some atoms exchanged than in this order.", "The mean distance to the atoms that were nearest to each site goes from 2.65 to 2.56 Å with Mg on Hg's site (4 Se) and from 2.58 to 2.67 Å with Hg on Mg's site (4 Se).", "The crystal's gap in r²SCAN+rVV10 is 0.67 eV, and the swap leaves no level deep in it, and no free electrons or holes.", "A learned potential (PET-OMat) gave DFT its first guesses, and found no other low minimum by pushing the atoms around this pair, leaving aside any in which it goes back. Also relaxed: Hg–Mg (4.32 Å), 0.01 eV higher."]}, "run_times": {"this_property": ["The learned potential PET-OMat, relaxations of a supercell with an antisite pair (72 atoms, 2 defect positions): 24 s on 16 vCPUs (AMD EPYC).", "r²SCAN+rVV10 relaxation in a fixed cell, 3 runs (72 atoms, 9 k-points, 4 steps): 90 s to 1.8 min each on 16 vCPUs (Intel Xeon), summing to 5.0 min.", "r²SCAN+rVV10 single point, 6 runs (72 atoms): from 62 s to 3.5 min (both of those: 9 k-points, spin-polarised) on 16 vCPUs, summing to 15 min.", "r²SCAN+rVV10 single point, 2 runs (4 atoms): 20 s (486 k-points) and 20 s (162 k-points) on 4 vCPUs (Intel Xeon).", "Together these used 5.4 vCPU-hours.", "Its runs, timed or not, include those on the perfect crystal."]}}